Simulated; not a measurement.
{"formula": "Sc3AgN", "space_group": "Imma", "property": "plasma frequency and Fermi velocity", "method": {"name": "r²SCAN", "program": "The DFT code and BoltzTraP2 26.3.1", "known_error": "In our tests on 28 metals, its plasma frequencies missed the measured ones by 13% in the median and were mostly too high, most of all in the magnets Fe and FeSn, at 1.7 and 2.6 times the measured."}, "notes": ["BoltzTraP2 interpolated the bands from 512 irreducible k-points. The sums over the Fermi surface are at 300 K, without spin–orbit coupling. The plasma frequency is Drude's, unscreened. All electrons are taken to have one mean free path λ, which isn't calculated. Correlations that make electrons heavier are left out."], "values": {"plasma_frequency_eV": 2.49, "rms_fermi_velocity_1e5_m_per_s": 2.15, "resistivity_times_mean_free_path_1e-16_ohm_m2": 20.3, "lowest_plasma_frequency_eV": 2.27, "highest_plasma_frequency_eV": 2.77, "resistivity_times_mean_free_path_along_best_axis_1e-16_ohm_m2": 15.0, "resistivity_times_mean_free_path_along_worst_axis_1e-16_ohm_m2": 25.3}, "structure": {"cell": {"a": 6.284, "b": 8.738, "c": 6.244}, "sites": [["Sc", "4e", 0, 0.25, 0.0668], ["Sc", "8g", 0.25, 0.5345, 0.25], ["Ag", "4e", 0, 0.25, 0.505], ["N", "4a", 0, 0, 0]], "relaxed_in": "r²SCAN", "starting_structure": "a calculated one from the Alexandria database"}, "ground_state": {"method": "r²SCAN", "program": "dft", "energy_above_hull_meV_per_atom": 0, "magnetic_order": "none"}, "notes_on_the_results": {"notes": ["The plasma frequency is 2.77 eV along a, 2.39 along b and 2.27 along c, with a root mean square of 2.49. On their own k-mesh, these sums have 0.88 states per eV and atom at the Fermi level.", "The resistivity times λ is 15.0 × 10⁻¹⁶ Ω m² along a, 24.2 along b and 25.3 along c, with a harmonic mean of 20.3."]}, "run_times": {"this_property": ["r²SCAN single point with band energies, 5 runs (10 atoms, 300 k-points): from 8 s (bands at 77 k-points) to 20 s (bands at 320 k-points) on 16 vCPUs (AMD EPYC), summing to 80 s.", "BoltzTraP2, band interpolation and Boltzmann transport, 3 runs (10 atoms, 7 bands): from 4 s (77 irreducible k-points) to 7 s (512 irreducible k-points) on 4 vCPUs (AMD EPYC), summing to 16 s.", "Together these used 22 vCPU-minutes."]}}